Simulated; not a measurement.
{"series": "A free film of ZrO2 with faces that come from the fluorite cube's {100}, 6 layers of cations thick, at -3% biaxial strain, bare", "what_changes": "the phase and its face", "about": "These values are gathered from the members' own records, and the series may have further members that aren't given here. A pair of members is compared in the methods that have both. The methods disagree on it if two put it in opposite orders, each by more than any stated margin, and it's otherwise too close to tell if one is within that margin. Signs are counted likewise. A percentage is null where the mean size is within the margin. Agreement between methods doesn't show that they're right.", "quantities": [{"quantity": "the mean surface energy of its two faces, in J/m²", "methods_and_checks": ["Single points, in VASP unless another code is named, on r²SCAN+rVV10 structures that the learned potential PET-MAD searched, at 0 K with static nuclei. One-shot HSE06 is HSE06's energy and levels on r²SCAN+rVV10's orbitals, without self-consistency. r²SCAN+rVV10's bare surface energies, as means over Wulff shapes, against 17 measured on oxides, nearly all by calorimetry on powders: 28% off on average (our mark is 25%), and 7 are too large in size; the changes between them are 79% off (mark 50%), and 37 of 49 go the right way. This missed our marks. The measurements disagree too: monoclinic ZrO2 has 3.45 J/m² by its heat of solution (Radha et al., 2009), and 1.93 by that of adsorbing water (Drazin and Castro, 2015). r²SCAN+rVV10's shifts of the outer atoms, against 18 from diffraction on TiO2, Al2O3, MgO and ZnO: 64% off on average (our mark is 40%), and 12 are too large in size; 16 of 18 have the right sign. This missed our marks. A search with twice the effort, from another seed, found a lower form, by over 0.02 J/m², in 0 of 40 bare films that keep their phase. The largest gain was 0.00 J/m², or 0% of their mean surface energy. The records give the forms so found, but a film with no such start may have missed as much."], "members": [{"member": "antipolar orthorhombic (Pbca), (001)", "note": "A film that we count as having left this phase is 0.14 J/m² lower in r²SCAN+rVV10. Any faces with which it leaves its phase are passed over, so its faces needn't be those that it has at other thicknesses.", "r²SCAN+rVV10": 2.015, "r²SCAN": 1.763, "PBEsol": 1.677, "LDA": 1.949, "one-shot HSE06": 1.673}, {"member": "antipolar orthorhombic (Pbca), (010)", "r²SCAN+rVV10": 2.094, "r²SCAN": 1.815, "PBEsol": 1.743, "LDA": 2.042, "one-shot HSE06": 1.681, "PBEsol in Quantum ESPRESSO": 1.759}, {"member": "antipolar orthorhombic (Pbca), (100)", "note": "A film that we count as having left this phase is 0.41 J/m² lower in r²SCAN+rVV10. Any faces with which it leaves its phase are passed over, so its faces needn't be those that it has at other thicknesses. It may be partway to the polar orthorhombic (Pca2₁) phase, whose crystal, turned and evenly strained, fits its middle better than its own does: the atoms are a root-mean-square 0.22 Å off, against 0.25. It lies on another cut of the crystal than the one that breaks the fewest bonds, on which it ended higher or left its phase. Like films may lie on either cut, and a difference between them can be mainly due to that. Though it passes our marks, it may lie between the polar and antipolar phases, so its energy and stress aren't counted as its faces' own."}, {"member": "monoclinic (P2₁/c), (001)", "r²SCAN+rVV10": 1.666, "r²SCAN": 1.426, "PBEsol": 1.404, "LDA": 1.704, "one-shot HSE06": 1.335, "HSE06": 1.335}, {"member": "monoclinic (P2₁/c), (010)", "r²SCAN+rVV10": 1.646, "r²SCAN": 1.407, "PBEsol": 1.333, "LDA": 1.571, "one-shot HSE06": 1.265, "HSE06": 1.265}, {"member": "monoclinic (P2₁/c), (100)", "r²SCAN+rVV10": 2.061, "r²SCAN": 1.827, "PBEsol": 1.694, "LDA": 1.926, "one-shot HSE06": 1.716, "HSE06": 1.712}, {"member": "polar orthorhombic (Pca2₁), (001)", "note": "It has left its phase, as it was cut, and its middle fits the tetragonal (P4₂/nmc) crystal."}, {"member": "polar orthorhombic (Pca2₁), (010)", "note": "A film that we count as having left this phase is 0.42 J/m² lower in r²SCAN+rVV10. Any faces with which it leaves its phase are passed over, so its faces needn't be those that it has at other thicknesses. It lies on another cut of the crystal than the one that breaks the fewest bonds, on which it ended higher or left its phase. Like films may lie on either cut, and a difference between them can be mainly due to that. Though it passes our marks, it may lie between the polar and antipolar phases, so its energy and stress aren't counted as its faces' own."}, {"member": "polar orthorhombic (Pca2₁), (100)", "r²SCAN+rVV10": 1.858, "r²SCAN": 1.574, "PBEsol": 1.521, "LDA": 1.814, "one-shot HSE06": 1.416, "HSE06": 1.416}, {"member": "tetragonal (P4₂/nmc), (001)", "r²SCAN+rVV10": 1.578, "r²SCAN": 1.296, "PBEsol": 1.282, "LDA": 1.629, "one-shot HSE06": 1.193, "HSE06": 1.196}, {"member": "tetragonal (P4₂/nmc), (110)", "note": "A film that we count as having left this phase is 0.47 J/m² lower in r²SCAN+rVV10. Any faces with which it leaves its phase are passed over, so its faces needn't be those that it has at other thicknesses.", "r²SCAN+rVV10": 1.929, "r²SCAN": 1.644, "PBEsol": 1.629, "LDA": 1.997, "one-shot HSE06": 1.565, "HSE06": 1.567}], "agreement": {"margin": 0.02, "all methods": {"on_each_member's_sign": {"agree": 8, "disagree": 0}, "on_each_pair's_order": {"agree": 21, "disagree": 5, "too_close_to_tell": 2}}, "r²SCAN against r²SCAN+rVV10": {"on_each_member's_sign": {"agree": 8, "disagree": 0}, "on_each_pair's_order": {"agree": 26, "disagree": 0, "too_close_to_tell": 2}, "mean_difference": -0.262, "mean_absolute_difference_as_percent_of_the_mean_size": 14.1, "mean_absolute_difference_in_changes_between_members_as_percent_of_their_mean_size": 10.8}, "PBEsol against r²SCAN+rVV10": {"on_each_member's_sign": {"agree": 8, "disagree": 0}, "on_each_pair's_order": {"agree": 26, "disagree": 0, "too_close_to_tell": 2}, "mean_difference": -0.321, "mean_absolute_difference_as_percent_of_the_mean_size": 17.3, "mean_absolute_difference_in_changes_between_members_as_percent_of_their_mean_size": 16.9}, "LDA against r²SCAN+rVV10": {"on_each_member's_sign": {"agree": 8, "disagree": 0}, "on_each_pair's_order": {"agree": 23, "disagree": 4, "too_close_to_tell": 1}, "mean_difference": -0.0269, "mean_absolute_difference_as_percent_of_the_mean_size": 3.6, "mean_absolute_difference_in_changes_between_members_as_percent_of_their_mean_size": 34.8}, "one-shot HSE06 against r²SCAN+rVV10": {"on_each_member's_sign": {"agree": 8, "disagree": 0}, "on_each_pair's_order": {"agree": 25, "disagree": 1, "too_close_to_tell": 2}, "mean_difference": -0.375, "mean_absolute_difference_as_percent_of_the_mean_size": 20.2, "mean_absolute_difference_in_changes_between_members_as_percent_of_their_mean_size": 18.6}, "HSE06 against r²SCAN+rVV10": {"on_each_member's_sign": {"agree": 6, "disagree": 0}, "on_each_pair's_order": {"agree": 14, "disagree": 0, "too_close_to_tell": 1}, "mean_difference": -0.375, "mean_absolute_difference_as_percent_of_the_mean_size": 20.9, "mean_absolute_difference_in_changes_between_members_as_percent_of_their_mean_size": 19.5}}}, {"quantity": "the film's energy over the compound's usual crystal, in meV per cation", "methods_and_checks": ["Single points, in VASP unless another code is named, on r²SCAN+rVV10 structures that the learned potential PET-MAD searched, at 0 K with static nuclei. One-shot HSE06 is HSE06's energy and levels on r²SCAN+rVV10's orbitals, without self-consistency. r²SCAN+rVV10's bare surface energies, as means over Wulff shapes, against 17 measured on oxides, nearly all by calorimetry on powders: 28% off on average (our mark is 25%), and 7 are too large in size; the changes between them are 79% off (mark 50%), and 37 of 49 go the right way. This missed our marks. The measurements disagree too: monoclinic ZrO2 has 3.45 J/m² by its heat of solution (Radha et al., 2009), and 1.93 by that of adsorbing water (Drazin and Castro, 2015). r²SCAN+rVV10's shifts of the outer atoms, against 18 from diffraction on TiO2, Al2O3, MgO and ZnO: 64% off on average (our mark is 40%), and 12 are too large in size; 16 of 18 have the right sign. This missed our marks. A search with twice the effort, from another seed, found a lower form, by over 0.02 J/m², in 0 of 40 bare films that keep their phase. The largest gain was 0.00 J/m², or 0% of their mean surface energy. The records give the forms so found, but a film with no such start may have missed as much."], "members": [{"member": "antipolar orthorhombic (Pbca), (001)", "note": "A film that we count as having left this phase is 0.14 J/m² lower in r²SCAN+rVV10. Any faces with which it leaves its phase are passed over, so its faces needn't be those that it has at other thicknesses.", "r²SCAN+rVV10": 637.6, "r²SCAN": 602.5, "PBEsol": 551.4, "LDA": 569.2, "one-shot HSE06": 573.5}, {"member": "antipolar orthorhombic (Pbca), (010)", "r²SCAN+rVV10": 616.8, "r²SCAN": 579.6, "PBEsol": 535.3, "LDA": 562.9, "one-shot HSE06": 551.2}, {"member": "antipolar orthorhombic (Pbca), (100)", "note": "A film that we count as having left this phase is 0.41 J/m² lower in r²SCAN+rVV10. Any faces with which it leaves its phase are passed over, so its faces needn't be those that it has at other thicknesses. It may be partway to the polar orthorhombic (Pca2₁) phase, whose crystal, turned and evenly strained, fits its middle better than its own does: the atoms are a root-mean-square 0.22 Å off, against 0.25. It lies on another cut of the crystal than the one that breaks the fewest bonds, on which it ended higher or left its phase. Like films may lie on either cut, and a difference between them can be mainly due to that. Though it passes our marks, it may lie between the polar and antipolar phases, so its energy and stress aren't counted as its faces' own.", "r²SCAN+rVV10": 633.4, "r²SCAN": 586.4, "PBEsol": 552.6, "LDA": 593.9, "one-shot HSE06": 554.9, "HSE06": 555.1}, {"member": "monoclinic (P2₁/c), (001)", "r²SCAN+rVV10": 519.8, "r²SCAN": 463.7, "PBEsol": 437.9, "LDA": 487.9, "one-shot HSE06": 421.5, "HSE06": 422.3}, {"member": "monoclinic (P2₁/c), (010)", "r²SCAN+rVV10": 480.0, "r²SCAN": 432.3, "PBEsol": 391.6, "LDA": 427.5, "one-shot HSE06": 391.1, "HSE06": 391.7}, {"member": "monoclinic (P2₁/c), (100)", "r²SCAN+rVV10": 630.3, "r²SCAN": 580.9, "PBEsol": 522.1, "LDA": 552.0, "one-shot HSE06": 538.4, "HSE06": 537.7}, {"member": "polar orthorhombic (Pca2₁), (001)", "note": "It has left its phase, as it was cut, and its middle fits the tetragonal (P4₂/nmc) crystal.", "r²SCAN+rVV10": 534.2, "r²SCAN": 487.9, "PBEsol": 463.2, "LDA": 502.9, "one-shot HSE06": 461.2, "HSE06": 461.2}, {"member": "polar orthorhombic (Pca2₁), (010)", "note": "A film that we count as having left this phase is 0.42 J/m² lower in r²SCAN+rVV10. Any faces with which it leaves its phase are passed over, so its faces needn't be those that it has at other thicknesses. It lies on another cut of the crystal than the one that breaks the fewest bonds, on which it ended higher or left its phase. Like films may lie on either cut, and a difference between them can be mainly due to that. Though it passes our marks, it may lie between the polar and antipolar phases, so its energy and stress aren't counted as its faces' own.", "r²SCAN+rVV10": 631.8, "r²SCAN": 584.4, "PBEsol": 551.7, "LDA": 594.1, "one-shot HSE06": 553.6, "HSE06": 553.8}, {"member": "polar orthorhombic (Pca2₁), (100)", "r²SCAN+rVV10": 577.5, "r²SCAN": 535.6, "PBEsol": 496.3, "LDA": 524.9, "one-shot HSE06": 497.3, "HSE06": 498.0}, {"member": "tetragonal (P4₂/nmc), (001)", "r²SCAN+rVV10": 576.5, "r²SCAN": 537.5, "PBEsol": 495.0, "LDA": 510.6, "one-shot HSE06": 500.1, "HSE06": 500.0}, {"member": "tetragonal (P4₂/nmc), (110)", "note": "A film that we count as having left this phase is 0.47 J/m² lower in r²SCAN+rVV10. Any faces with which it leaves its phase are passed over, so its faces needn't be those that it has at other thicknesses.", "r²SCAN+rVV10": 651.0, "r²SCAN": 612.0, "PBEsol": 566.2, "LDA": 586.2, "one-shot HSE06": 580.8, "HSE06": 579.3}], "agreement": {"margin": 3.0, "all methods": {"on_each_member's_sign": {"agree": 11, "disagree": 0}, "on_each_pair's_order": {"agree": 46, "disagree": 5, "too_close_to_tell": 4}}, "r²SCAN against r²SCAN+rVV10": {"on_each_member's_sign": {"agree": 11, "disagree": 0}, "on_each_pair's_order": {"agree": 51, "disagree": 0, "too_close_to_tell": 4}, "mean_difference": -44.2, "mean_absolute_difference_as_percent_of_the_mean_size": 7.5, "mean_absolute_difference_in_changes_between_members_as_percent_of_their_mean_size": 11.3}, "PBEsol against r²SCAN+rVV10": {"on_each_member's_sign": {"agree": 11, "disagree": 0}, "on_each_pair's_order": {"agree": 49, "disagree": 1, "too_close_to_tell": 5}, "mean_difference": -84.1, "mean_absolute_difference_as_percent_of_the_mean_size": 14.3, "mean_absolute_difference_in_changes_between_members_as_percent_of_their_mean_size": 13.6}, "LDA against r²SCAN+rVV10": {"on_each_member's_sign": {"agree": 11, "disagree": 0}, "on_each_pair's_order": {"agree": 47, "disagree": 5, "too_close_to_tell": 3}, "mean_difference": -52.4, "mean_absolute_difference_as_percent_of_the_mean_size": 8.9, "mean_absolute_difference_in_changes_between_members_as_percent_of_their_mean_size": 29.0}, "one-shot HSE06 against r²SCAN+rVV10": {"on_each_member's_sign": {"agree": 11, "disagree": 0}, "on_each_pair's_order": {"agree": 50, "disagree": 1, "too_close_to_tell": 4}, "mean_difference": -78.7, "mean_absolute_difference_as_percent_of_the_mean_size": 13.3, "mean_absolute_difference_in_changes_between_members_as_percent_of_their_mean_size": 19.5}, "HSE06 against r²SCAN+rVV10": {"on_each_member's_sign": {"agree": 9, "disagree": 0}, "on_each_pair's_order": {"agree": 33, "disagree": 0, "too_close_to_tell": 3}, "mean_difference": -81.7, "mean_absolute_difference_as_percent_of_the_mean_size": 14.0, "mean_absolute_difference_in_changes_between_members_as_percent_of_their_mean_size": 14.7}}}, {"quantity": "the film's gap, in eV", "methods_and_checks": ["Single points, in VASP unless another code is named, on r²SCAN+rVV10 structures that the learned potential PET-MAD searched, at 0 K with static nuclei. One-shot HSE06 is HSE06's energy and levels on r²SCAN+rVV10's orbitals, without self-consistency. The crystals' ionisation energies in HSE06, one-shot or self-consistent, against 9 from photoemission on oxides and GaN: 7% off on average (our mark is 10%), and 3 are too large in size; the changes between them are 71% off (mark 50%), and 24 of 27 go the right way. This missed our marks. A search with twice the effort, from another seed, found a lower form, by over 0.02 J/m², in 0 of 40 bare films that keep their phase. The largest gain was 0.00 J/m², or 0% of their mean surface energy. The records give the forms so found, but a film with no such start may have missed as much. One-shot gaps are wider than self-consistent ones by 10% in TiO2, 32% in CeO2, and within 5% of them in our other compounds that had both."], "members": [{"member": "antipolar orthorhombic (Pbca), (001)", "note": "A film that we count as having left this phase is 0.14 J/m² lower in r²SCAN+rVV10. Any faces with which it leaves its phase are passed over, so its faces needn't be those that it has at other thicknesses.", "r²SCAN+rVV10": 3.72, "one-shot HSE06": 4.94}, {"member": "antipolar orthorhombic (Pbca), (010)", "r²SCAN+rVV10": 4.15, "one-shot HSE06": 5.34}, {"member": "antipolar orthorhombic (Pbca), (100)", "note": "A film that we count as having left this phase is 0.41 J/m² lower in r²SCAN+rVV10. Any faces with which it leaves its phase are passed over, so its faces needn't be those that it has at other thicknesses. It may be partway to the polar orthorhombic (Pca2₁) phase, whose crystal, turned and evenly strained, fits its middle better than its own does: the atoms are a root-mean-square 0.22 Å off, against 0.25. It lies on another cut of the crystal than the one that breaks the fewest bonds, on which it ended higher or left its phase. Like films may lie on either cut, and a difference between them can be mainly due to that. Though it passes our marks, it may lie between the polar and antipolar phases, so its energy and stress aren't counted as its faces' own.", "r²SCAN+rVV10": 4.02, "one-shot HSE06": 5.23, "HSE06": 5.12}, {"member": "monoclinic (P2₁/c), (001)", "r²SCAN+rVV10": 4.12, "one-shot HSE06": 5.32, "HSE06": 5.21}, {"member": "monoclinic (P2₁/c), (010)", "r²SCAN+rVV10": 3.97, "one-shot HSE06": 5.17, "HSE06": 5.09}, {"member": "monoclinic (P2₁/c), (100)", "r²SCAN+rVV10": 4.28, "one-shot HSE06": 5.43, "HSE06": 5.34}, {"member": "polar orthorhombic (Pca2₁), (001)", "note": "It has left its phase, as it was cut, and its middle fits the tetragonal (P4₂/nmc) crystal.", "r²SCAN+rVV10": 4.07, "one-shot HSE06": 5.29, "HSE06": 5.17}, {"member": "polar orthorhombic (Pca2₁), (010)", "note": "A film that we count as having left this phase is 0.42 J/m² lower in r²SCAN+rVV10. Any faces with which it leaves its phase are passed over, so its faces needn't be those that it has at other thicknesses. It lies on another cut of the crystal than the one that breaks the fewest bonds, on which it ended higher or left its phase. Like films may lie on either cut, and a difference between them can be mainly due to that. Though it passes our marks, it may lie between the polar and antipolar phases, so its energy and stress aren't counted as its faces' own.", "r²SCAN+rVV10": 4.01, "one-shot HSE06": 5.22, "HSE06": 5.11}, {"member": "polar orthorhombic (Pca2₁), (100)", "r²SCAN+rVV10": 4.23, "one-shot HSE06": 5.43, "HSE06": 5.33}, {"member": "tetragonal (P4₂/nmc), (001)", "r²SCAN+rVV10": 4.23, "one-shot HSE06": 5.45, "HSE06": 5.35}, {"member": "tetragonal (P4₂/nmc), (110)", "note": "A film that we count as having left this phase is 0.47 J/m² lower in r²SCAN+rVV10. Any faces with which it leaves its phase are passed over, so its faces needn't be those that it has at other thicknesses.", "r²SCAN+rVV10": 3.98, "one-shot HSE06": 5.19, "HSE06": 5.09}], "agreement": {"margin": 0.05, "all methods": {"on_each_member's_sign": {"agree": 11, "disagree": 0}, "on_each_pair's_order": {"agree": 42, "disagree": 0, "too_close_to_tell": 13}}, "one-shot HSE06 against r²SCAN+rVV10": {"on_each_member's_sign": {"agree": 11, "disagree": 0}, "on_each_pair's_order": {"agree": 42, "disagree": 0, "too_close_to_tell": 13}, "mean_difference": 1.2, "mean_absolute_difference_as_percent_of_the_mean_size": 29.5, "mean_absolute_difference_in_changes_between_members_as_percent_of_their_mean_size": 11.3}, "HSE06 against r²SCAN+rVV10": {"on_each_member's_sign": {"agree": 9, "disagree": 0}, "on_each_pair's_order": {"agree": 25, "disagree": 0, "too_close_to_tell": 11}, "mean_difference": 1.1, "mean_absolute_difference_as_percent_of_the_mean_size": 26.8, "mean_absolute_difference_in_changes_between_members_as_percent_of_their_mean_size": 13.8}}}, {"quantity": "the crystal's ionisation energy through the film's faces, as their mean, in eV", "methods_and_checks": ["Single points, in VASP unless another code is named, on r²SCAN+rVV10 structures that the learned potential PET-MAD searched, at 0 K with static nuclei. One-shot HSE06 is HSE06's energy and levels on r²SCAN+rVV10's orbitals, without self-consistency. The crystals' ionisation energies in HSE06, one-shot or self-consistent, against 9 from photoemission on oxides and GaN: 7% off on average (our mark is 10%), and 3 are too large in size; the changes between them are 71% off (mark 50%), and 24 of 27 go the right way. This missed our marks. A search with twice the effort, from another seed, found a lower form, by over 0.02 J/m², in 0 of 40 bare films that keep their phase. The largest gain was 0.00 J/m², or 0% of their mean surface energy. The records give the forms so found, but a film with no such start may have missed as much. One-shot gaps are wider than self-consistent ones by 10% in TiO2, 32% in CeO2, and within 5% of them in our other compounds that had both."], "members": [{"member": "antipolar orthorhombic (Pbca), (001)", "note": "A film that we count as having left this phase is 0.14 J/m² lower in r²SCAN+rVV10. Any faces with which it leaves its phase are passed over, so its faces needn't be those that it has at other thicknesses.", "r²SCAN+rVV10": 7.08, "one-shot HSE06": 7.85}, {"member": "antipolar orthorhombic (Pbca), (010)", "r²SCAN+rVV10": 7.98, "one-shot HSE06": 8.73}, {"member": "antipolar orthorhombic (Pbca), (100)", "note": "A film that we count as having left this phase is 0.41 J/m² lower in r²SCAN+rVV10. Any faces with which it leaves its phase are passed over, so its faces needn't be those that it has at other thicknesses. It may be partway to the polar orthorhombic (Pca2₁) phase, whose crystal, turned and evenly strained, fits its middle better than its own does: the atoms are a root-mean-square 0.22 Å off, against 0.25. It lies on another cut of the crystal than the one that breaks the fewest bonds, on which it ended higher or left its phase. Like films may lie on either cut, and a difference between them can be mainly due to that. Though it passes our marks, it may lie between the polar and antipolar phases, so its energy and stress aren't counted as its faces' own."}, {"member": "monoclinic (P2₁/c), (001)", "r²SCAN+rVV10": 7.95, "one-shot HSE06": 8.68, "HSE06": 8.69}, {"member": "monoclinic (P2₁/c), (010)", "r²SCAN+rVV10": 8.27, "one-shot HSE06": 9.01, "HSE06": 9.05}, {"member": "monoclinic (P2₁/c), (100)", "r²SCAN+rVV10": 7.69, "one-shot HSE06": 8.44, "HSE06": 8.42}, {"member": "polar orthorhombic (Pca2₁), (001)", "note": "It has left its phase, as it was cut, and its middle fits the tetragonal (P4₂/nmc) crystal."}, {"member": "polar orthorhombic (Pca2₁), (010)", "note": "A film that we count as having left this phase is 0.42 J/m² lower in r²SCAN+rVV10. Any faces with which it leaves its phase are passed over, so its faces needn't be those that it has at other thicknesses. It lies on another cut of the crystal than the one that breaks the fewest bonds, on which it ended higher or left its phase. Like films may lie on either cut, and a difference between them can be mainly due to that. Though it passes our marks, it may lie between the polar and antipolar phases, so its energy and stress aren't counted as its faces' own."}, {"member": "polar orthorhombic (Pca2₁), (100)", "r²SCAN+rVV10": 7.93, "one-shot HSE06": 8.69, "HSE06": 8.72}, {"member": "tetragonal (P4₂/nmc), (001)", "r²SCAN+rVV10": 8.12, "one-shot HSE06": 8.84, "HSE06": 8.86}, {"member": "tetragonal (P4₂/nmc), (110)", "note": "A film that we count as having left this phase is 0.47 J/m² lower in r²SCAN+rVV10. Any faces with which it leaves its phase are passed over, so its faces needn't be those that it has at other thicknesses.", "r²SCAN+rVV10": 8.24, "one-shot HSE06": 8.98, "HSE06": 9.03}], "agreement": {"margin": 0.05, "all methods": {"on_each_member's_sign": {"agree": 8, "disagree": 0}, "on_each_pair's_order": {"agree": 24, "disagree": 0, "too_close_to_tell": 4}}, "one-shot HSE06 against r²SCAN+rVV10": {"on_each_member's_sign": {"agree": 8, "disagree": 0}, "on_each_pair's_order": {"agree": 24, "disagree": 0, "too_close_to_tell": 4}, "mean_difference": 0.745, "mean_absolute_difference_as_percent_of_the_mean_size": 9.4, "mean_absolute_difference_in_changes_between_members_as_percent_of_their_mean_size": 4.6}, "HSE06 against r²SCAN+rVV10": {"on_each_member's_sign": {"agree": 6, "disagree": 0}, "on_each_pair's_order": {"agree": 13, "disagree": 0, "too_close_to_tell": 2}, "mean_difference": 0.762, "mean_absolute_difference_as_percent_of_the_mean_size": 9.5, "mean_absolute_difference_in_changes_between_members_as_percent_of_their_mean_size": 12.3}}}, {"quantity": "the mean surface stress, in N/m", "methods_and_checks": ["Single points, in VASP unless another code is named, on r²SCAN+rVV10 structures that the learned potential PET-MAD searched, at 0 K with static nuclei. One-shot HSE06 is HSE06's energy and levels on r²SCAN+rVV10's orbitals, without self-consistency. It hasn't been checked against measurements. A search with twice the effort, from another seed, found a lower form, by over 0.02 J/m², in 0 of 40 bare films that keep their phase. The largest gain was 0.00 J/m², or 0% of their mean surface energy. The records give the forms so found, but a film with no such start may have missed as much."], "members": [{"member": "antipolar orthorhombic (Pbca), (001)", "note": "A film that we count as having left this phase is 0.14 J/m² lower in r²SCAN+rVV10. Any faces with which it leaves its phase are passed over, so its faces needn't be those that it has at other thicknesses.", "r²SCAN+rVV10": 3.36}, {"member": "antipolar orthorhombic (Pbca), (010)", "r²SCAN+rVV10": 0.88}, {"member": "antipolar orthorhombic (Pbca), (100)", "note": "A film that we count as having left this phase is 0.41 J/m² lower in r²SCAN+rVV10. Any faces with which it leaves its phase are passed over, so its faces needn't be those that it has at other thicknesses. It may be partway to the polar orthorhombic (Pca2₁) phase, whose crystal, turned and evenly strained, fits its middle better than its own does: the atoms are a root-mean-square 0.22 Å off, against 0.25. It lies on another cut of the crystal than the one that breaks the fewest bonds, on which it ended higher or left its phase. Like films may lie on either cut, and a difference between them can be mainly due to that. Though it passes our marks, it may lie between the polar and antipolar phases, so its energy and stress aren't counted as its faces' own."}, {"member": "monoclinic (P2₁/c), (001)", "r²SCAN+rVV10": 4.43}, {"member": "monoclinic (P2₁/c), (010)", "r²SCAN+rVV10": -0.67}, {"member": "monoclinic (P2₁/c), (100)", "r²SCAN+rVV10": 0.37}, {"member": "polar orthorhombic (Pca2₁), (001)", "note": "It has left its phase, as it was cut, and its middle fits the tetragonal (P4₂/nmc) crystal."}, {"member": "polar orthorhombic (Pca2₁), (010)", "note": "A film that we count as having left this phase is 0.42 J/m² lower in r²SCAN+rVV10. Any faces with which it leaves its phase are passed over, so its faces needn't be those that it has at other thicknesses. It lies on another cut of the crystal than the one that breaks the fewest bonds, on which it ended higher or left its phase. Like films may lie on either cut, and a difference between them can be mainly due to that. Though it passes our marks, it may lie between the polar and antipolar phases, so its energy and stress aren't counted as its faces' own."}, {"member": "polar orthorhombic (Pca2₁), (100)", "r²SCAN+rVV10": -0.36}, {"member": "tetragonal (P4₂/nmc), (001)", "r²SCAN+rVV10": 3.7}, {"member": "tetragonal (P4₂/nmc), (110)", "note": "A film that we count as having left this phase is 0.47 J/m² lower in r²SCAN+rVV10. Any faces with which it leaves its phase are passed over, so its faces needn't be those that it has at other thicknesses.", "r²SCAN+rVV10": 5.81}]}]}